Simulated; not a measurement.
{"formula": "Ba6Co2ON6", "space_group": "R-3", "property": "magnetocrystalline anisotropy and orbital moments", "method": {"name": "r²SCAN with spin–orbit coupling, in the projected form, by second variation, summed by tetrahedra", "program": "dft", "known_error": "On 20 ferromagnetic metals in our tests, given their measured structures and orders, it had the measured easy direction for 16 and the anisotropy constant within a factor of two for 10, but another order can reverse its sign. r²SCAN has no unique form for spins that can tilt. On 60 random magnets with small cells, in the DFT code but with smearing, older PAW data and coarser k-meshes, the spin–orbit part in its multicollinear form, which we trust less, differed from the projected form's by a median of 21%, and had the other sign for 6. In the projected form, second variation came within 10% of self-consistent runs for 56 of the 58 of those that had both."}, "notes": ["These values belong to the calculated collinear order, which may well not be the real one, and another order would have others.", "The anisotropy field is 2K/M, the magnetic hardness is √(K/μ₀M²), and the bound on the energy product is for a coercivity as large as that field.", "The anisotropy is for 0 K, and includes the dipolar energy. We haven't tested the orbital moments against measurements.", "The remaining notes are on the crystal's structure and ground state.", "r²SCAN can give a metal moments that are too large, or that the real one lacks, and can choose the wrong order."], "caution": "The crystal's structure or ground state is in some doubt; see the notes after the results.", "values": {"anisotropy_constant_MJ_per_m3": 0.13, "anisotropy_energy_meV_per_magnetic_atom": 0.12, "easy_axis": "[1 0.14 −0.76]", "hard_axis": "[1 −0.56 0.32]", "direction_is_clear_of_the_k_point_error": true, "anisotropy_field_T": 1.4, "magnetic_hardness_parameter": 1.79, "bound_on_the_energy_product_kJ_per_m3": 10, "spin_magnetisation_T": 0.22, "orbital_moments_μB": {"spins along [1 0.14 −0.76]": {"Ba": -0.002, "Co": -0.003, "N": 0.009}, "spins along [0.73 1 0.09]": {"Ba": 0.0, "Co": 0.039, "N": 0.0}}}, "structure": {"cell": {"a": 7.941, "c": 17.164}, "sites": [["Ba", "18f", 0.0173, 0.4169, 0.7491], ["Co", "6c", 0, 0, 0.248], ["O", "3a", 0, 0, 0], ["N", "18f", 0.0059, 0.219, 0.247]], "relaxed_in": "r²SCAN", "starting_structure": "a calculated one from the Open Quantum Materials Database"}, "ground_state": {"method": "r²SCAN", "program": "dft", "energy_above_hull_meV_per_atom": 35, "magnetic_order": "ferromagnetic", "kind_of_order_is_decided_in_this_method": false}, "notes_on_the_results": {"notes": ["Spin–orbit coupling is added to the collinear state by second variation. In r²SCAN the spin moments within atomic spheres are Ba 0.03, Co 1.49, O 0.03, N 0.20 μB.", "The easiest direction is [1 0.14 −0.76]. Spins along [0.73 1 0.09] cost 0.124 meV per magnetic atom more, and along [1 −0.56 0.32], the hardest, 0.193. The barrier between the first two is K = 0.128 MJ/m³, to within about 0.022 from the k-points and how they are summed. The order has less symmetry than the crystal, and these directions are for one of its domains.", "In meV per magnetic atom, the energy along [0.73 1 0.09] less that along [1 0.14 −0.76] is made of +0.178 from spin–orbit coupling in second variation with smearing, −0.043 from removing the smearing and −0.010 from the dipolar fields between the atoms (without a sample's shape). Half the change in each element's spin–orbit energy is Ba +0.013, Co +0.220, O −0.001, N −0.036. That splits what two elements cause together equally between them, and would add up to the first part if second order were exact.", "Orbital moments are means over a site's atoms, projected on orthogonalised (Löwdin) atomic orbitals, in second variation, and positive where parallel to the atom's spin.", "The dipolar part is summed over the spin density of the run without spin–orbit coupling. It leaves out each atom's field on itself, taking an atom to be all the points that lie nearest to it. With touching spheres as the atoms, it would be −0.007 meV per magnetic atom, in place of −0.010.", "In its projected form, r²SCAN sees the spin density only along the direction that is being tested, so a tilt of the spins away from that direction has no exchange field.", "The finest k-mesh has 1,000 points. The directions' energies are summed on it by tetrahedra, which have no smearing but converge more slowly with the k-mesh. The density, the spin and orbital moments and the elements' shares have a Gaussian smearing of 0.1 eV. The PAW data and the cutoff, of 594 eV, are the defaults of the DFT code.", "The remaining notes are on the crystal's structure and ground state.", "The magnetic order is undecided, since the lowest states are too close to rank with confidence.", "A distortion to a lower symmetry strains the crystal by up to 0.5% and shifts atoms by up to 0.03 Å, which is averaged out in the structure that is given.", "The ground state's Fermi level lies about 0.9 eV above a gap of about 0.4 eV, with 2 electrons between them for every 15 atoms.", "Without a U, r²SCAN may turn an insulating nitride with moments into a metal: in our tests HSE06 opened a gap of over 0.3 eV in 12 of 40 such metals."]}, "run_times": {"this_property": ["r²SCAN single point (15 atoms, 5×5×5 k-mesh, spin-polarised): 79 s on 8 vCPUs (Intel Xeon).", "NumPy and SciPy, dipolar sum over the spin density: 11 s on 8 vCPUs (Intel Xeon).", "r²SCAN single point with force-theorem magnetic anisotropy, continued from the converged state (15 atoms, 5×5×5 k-mesh, 10×10×10 k-mesh for the non-self-consistent bands, spin-polarised): 13 min on 8 vCPUs (Intel Xeon).", "Together these used 1.9 vCPU-hours."]}}